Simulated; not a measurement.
{"formula": "CaIn(PO4)2", "space_group": "C2/m", "property": "magnetic ground state among collinear orders", "method": {"name": "r²SCAN", "program": "dft", "known_error": "On oxides and halides that come out as metals without a U in our tests, it told rightly whether a magnet has a net moment or is an antiferromagnet in 25 of 44, and gave moments to 32 of 38 that have no magnetic order. Its competing phases and elements may have used any of our builds. Put on one zero, their energies agreed within 0.13 meV per atom in nine of ten, but about one magnetic run in fifty ended in another state."}, "notes": ["The moments are spins alone, and a site's is that within a sphere whose radius is about 0.4 of its atom's shortest bond.", "A label such as O1 counts that element's sites, in the structure's order.", "r²SCAN can give a metal moments that are too large, or that the real one lacks, and can choose the wrong order."], "caution": "Some of these results are doubtful; see the notes after them.", "values": {"magnetic_order": "ferromagnetic", "kind_of_order_is_decided_in_this_method": true, "net_moment_μB_per_formula_unit": 1.0, "magnetisation_T": 0.074, "site_moments_μB": {"O1": 0.08, "O2": 0.2, "O3": 0.06}, "spin_polarisation_at_fermi_level_percent": -100, "whole_band_gap_of_the_insulating_spin_eV": 5.22, "list_of_orders": [{"order": "parallel spins", "energy_meV_per_magnetic_atom": 0}, {"order": "spins opposed in none of the O2–O2 pairs at 2.93 Å, all at 3.81 Å and none at 6.63 Å", "energy_meV_per_magnetic_atom": 6.5}, {"order": "spins opposed in none of the O2–O2 pairs at 2.93 Å, none at 3.81 Å and all at 6.63 Å", "energy_meV_per_magnetic_atom": 6.9}, {"order": "spins opposed in none of the O2–O2 pairs at 2.93 Å, all at 3.81 Å and all at 6.63 Å", "energy_meV_per_magnetic_atom": 8.9}]}, "structure": {"cell": {"a": 8.18, "b": 5.343, "c": 7.163, "beta": 90.76}, "sites": [["Ca", "2a", 0, 0, 0], ["In", "2c", 0, 0, 0.5], ["P", "4i", 0.3633, 0, 0.7337], ["O", "4i", 0.2519, 0, 0.5614], ["O", "4i", 0.2765, 0, 0.9226], ["O", "8j", 0.0297, 0.2618, 0.2706]], "relaxed_in": "r²SCAN", "starting_structure": "a calculated one from the Alexandria database"}, "ground_state": {"method": "r²SCAN", "program": "dft", "energy_above_hull_meV_per_atom": 102}, "notes_on_the_results": {"notes": ["By their coarse meshes of k-points, the list's energies can be several meV off.", "The polarisation is averaged over about 0.1 eV, and is negative since it favours the minority spin.", "This is the lowest state found from 14 collinear starts. The list's distances and energies, per magnetic atom, are from rougher runs with fewer k-points, on the structure relaxed from parallel spins. With the two compared states relaxed and with the full k-points, the best other state (spins opposed in none of the pairs at 2.93 Å, none at 3.81 Å and all at 6.63 Å) lies 4.8 meV per magnetic atom higher. The list leaves out further states, from +17.8 up. The atoms that count as magnetic here are 1/4 of the O.", "The ground state's Fermi level lies about 0.4 eV below a gap of about 4.5 eV, with 1 hole between them for every 12 atoms. It is a half-metal, with its gap in the majority spin. The crystal's carriers and moments are those of holes in its anions' p bands. A functional without exact exchange spreads such holes too far, and so can a hybrid on the same symmetric structure. A real crystal would probably trap them, on single anions or in bonds between two, and not be a magnetic metal."]}}